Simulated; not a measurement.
{"formula": "Pb2Nb2O3(SeO3)4", "space_group": "C2/c", "property": "relaxed structure and ground state", "method": {"name": "revPBE", "program": "dft", "in_general": "The crystal is relaxed with density functional theory in a plane-wave PAW code, using revPBE, a GGA functional, with spin. DFT starts from a learned potential's guess (PET-MAD or PET-OMat) where that lies near the starting structure, and from the starting structure too where the guess goes far. A few collinear magnetic orders are tried wherever a moment survives, and the relaxation keeps the starting symmetry unless such an order lowers it. All this is at 0 K, for perfectly ordered crystals, without zero-point energy, spin–orbit coupling, a Hubbard U or long-range dispersion forces.", "caveats": ["Spin–orbit coupling, which is left out, may narrow this gap. In our tests on 186 insulators with lead, pooled over methods from PBE and r²SCAN to hybrids and G₀W₀, it took 0.3 eV off the gap in the median, and up to 1.4."]}, "structure": {"cell": {"a": 27.175, "b": 7.382, "c": 8.043, "beta": 94.36}, "sites": [["Pb", "8f", 0.2059, 0.1021, 0.3205], ["Nb", "8f", 0.0703, 0.4926, 0.2346], ["Se", "8f", 0.0806, 0.0955, 0.5152], ["Se", "8f", 0.1879, 0.396, 0.9336], ["O", "4e", 0, 0.4995, 0.25], ["O", "8f", 0.0746, 0.2395, 0.6896], ["O", "8f", 0.0749, 0.2373, 0.3417], ["O", "8f", 0.0738, 0.4253, 0.0235], ["O", "8f", 0.1412, 0.0418, 0.5313], ["O", "8f", 0.1477, 0.4965, 0.2862], ["O", "8f", 0.2173, 0.2414, 0.8171], ["O", "8f", 0.2327, 0.4346, 0.4476]], "relaxed_in": "revPBE", "starting_structure": "a measured one from the Crystallography Open Database", "before_relaxation": {"space_group": "C2/c", "cell": {"a": 26.493, "b": 7.001, "c": 7.686, "beta": 94.5}, "sites": [["Pb", "8f", 0.2024, 0.1119, 0.3125], ["Nb", "8f", 0.071, 0.4913, 0.2371], ["Se", "8f", 0.0787, 0.0733, 0.5139], ["Se", "8f", 0.1888, 0.391, 0.938], ["O", "4e", 0, 0.4969, 0.25], ["O", "8f", 0.074, 0.2281, 0.6875], ["O", "8f", 0.0751, 0.2215, 0.3364], ["O", "8f", 0.0747, 0.4265, 0.0152], ["O", "8f", 0.1396, 0.0171, 0.532], ["O", "8f", 0.1481, 0.4935, 0.2856], ["O", "8f", 0.2171, 0.2339, 0.8131], ["O", "8f", 0.2345, 0.4374, 0.4517]]}}, "values": {"volume_Å3_per_atom": 17.49, "density_g_per_cm3": 4.77, "formation_energy_eV_per_atom": -1.341, "band_gap_eV": 2.97, "least_direct_gap_eV": 2.99, "magnetic_order": "none"}, "measured": ["Measured at an unlisted temperature: a = 26.493 Å, b = 7.001 Å, c = 7.686 Å and β = 94.50° (Li et al., Inorganic Chemistry, 2010; COD 4315915). The relaxed volume is 13.2% larger. In the measured cell, the relaxed fractional coordinates put every atom within 0.18 Å of its measured place."], "notes_on_the_results": {"notes": ["Relaxed Pb₂Nb₂O₃(SeO₃)₄: space group C2/c, 46 atoms in the primitive cell, 17.49 Å³ per atom, 4.77 g/cm³", "Neighbours: Pb has 7 O at 2.42 to 3.09 Å [1 more O at 3.31 Å]. Nb has 6 O (5 at 1.78 to 2.11 and 1 at 2.40 Å) [NbO₆ octahedron, uneven bonds, angles 80 to 101°]. Se1 and Se2 have 3 O at 1.69 to 1.78 Å [SeO₃ trigonal pyramid]. O1 has 2 Nb at 1.92 Å (177° apart). O2, O3 and O6 have 1 Se at 1.74 to 1.78 Å and 1 Nb at 2.02 to 2.11 Å (Se–O–Nb 135 to 151°). O4 has 2 Nb at 1.78 and 2.40 Å (149° apart). O5 and O8 have 1 Se at 1.69 to 1.74 Å and 2 Pb (1 at 2.42 to 2.57 and 1 at 2.74 to 3.00 Å). O7 has 1 Se at 1.71 Å and 2 Pb at 2.56 and 2.70 Å. The shortest Nb–Nb distance is 3.85 Å.", "Formation energy: −1.341 eV per atom, from fcc Pb (space group Fm-3m), bcc Nb (space group Im-3m), trigonal Se (space group P3_121) and O₂ molecules.", "Magnetism: no moments survive from a start with parallel spins.", "Band gap (revPBE): 2.97 eV, indirect, from a point near k = (0.64, 0.44, −0.06) to Γ. The least direct gap is 2.99 eV, at Γ. Spin–orbit coupling, which is left out, may narrow this gap. In our tests on 186 insulators with lead, pooled over methods from PBE and r²SCAN to hybrids and G₀W₀, it took 0.3 eV off the gap in the median, and up to 1.4. Here k is in the reciprocal axes of the conventional cell."]}, "run_times": {"this_calculation": ["The learned potential PET-MAD, first guess at the structure, which DFT may not use (46 atoms): 17 s on 4 vCPUs (AMD EPYC).", "revPBE single point, 2 runs (46 atoms): 15 s (15 k-points, spin-polarised) and 29 s (60 k-points) on 16 vCPUs (AMD EPYC).", "revPBE relaxation (46 atoms, 15 k-points, 12 steps): 23 s on 16 vCPUs (AMD EPYC).", "revPBE single point with band energies, 3 runs (46 atoms, 15 k-points): from 12 s (bands at 15 k-points) to 41 s (bands at 38 k-points) on 16 vCPUs, summing to 84 s.", "Together these used 41 vCPU-minutes."]}}